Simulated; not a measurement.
{"formula": "SrGeIrO6", "space_group": "P-31c", "property": "altermagnetism and spin splitting", "method": {"name": "r²SCAN", "program": "dft", "known_error": "Its classing of a given order agreed with a second analysis for all 137 antiferromagnets in our tests, so it is as sure as the calculated order and structure."}, "notes": ["These values belong to the calculated collinear order, which may well not be the real one, and another order would have others.", "The values leave out spin–orbit coupling.", "The remaining notes are on the crystal's structure and ground state.", "The magnetic orders were compared without spin–orbit coupling, which is strong on Ir, and can change which is lowest.", "r²SCAN can choose the wrong magnetic order, or give one to a crystal that really has none."], "caution": "The crystal's structure or ground state is in some doubt; see the notes after the results.", "structure": {"cell": {"a": 5.082, "c": 10.805}, "sites": [["Sr", "2b", 0, 0, 0], ["Ge", "2c", "1/3", "2/3", 0.25], ["Ir", "2d", "2/3", "1/3", 0.25], ["O", "12i", 0.0042, 0.3779, 0.1524]], "relaxed_in": "r²SCAN", "starting_structure": "a calculated one from the Alexandria database"}, "values": {"is_altermagnet": false, "largest_spin_moment_within_a_sphere_μB": 1.08}, "ground_state": {"method": "r²SCAN", "program": "dft", "energy_above_hull_meV_per_atom": 4, "magnetic_order": "antiferromagnetic", "kind_of_order_is_decided_in_this_method": false}, "notes_on_the_results": {"notes": ["In the calculated order, spins are opposed in 2/3 of the Ir–Ir pairs at 5.08 Å and in 1/3 at 6.15 Å. The real crystal's pattern can be another.", "It isn't an altermagnet, since a translation takes one spin's atoms to the other's, which makes the two spins' bands the same at every k-point. None of the orders that were searched is one.", "The remaining notes are on the crystal's structure and ground state.", "The magnetic order is undecided, since the states that were compared may fill their orbitals differently.", "Without a U, the gap in r²SCAN of a compound with moments on an open d shell can be several times too narrow."]}}